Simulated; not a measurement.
{"formula": "PdPt3S8", "space_group": "R-3m", "property": "spin–orbit splittings at the band edges", "method": {"name": "r²SCAN with spin–orbit coupling", "program": "dft", "known_error": "In our tests on 11 semiconductors with no atom heavier than tellurium, r²SCAN's split-off energies were typically 5% under the measured ones (in Carrier and Wei, arXiv:cond-mat/0403409), while its gaps are usually too narrow, and its spin splittings have had only one test against measurement (Sakano et al., arXiv:1205.3005)."}, "notes": ["The bands, and so the gap, were made self-consistent with spin–orbit coupling, with no atom moved.", "The crystal has an inversion, which with time reversal keeps every level twofold, so no band's spins are split.", "Coordinates of k are in the reciprocal axes of the conventional cell."], "caution": "The crystal's structure or ground state is in some doubt; see the notes after the results.", "structure": {"cell": {"a": 7.046, "c": 16.555}, "sites": [["Pd", "3a", 0, 0, 0], ["Pt", "9e", 0.5, 0, 0], ["S", "6c", 0, 0, 0.2581], ["S", "18h", 0.1662, 0.8338, 0.5913]], "relaxed_in": "r²SCAN+rVV10", "starting_structure": "a calculated one from the Alexandria database"}, "values": {"r²SCAN_gap_without_the_coupling_eV": 0.59, "r²SCAN_gap_with_the_coupling_eV": 0.57, "valence_top_at": "near k = (0, 0.33, 0.67)", "conduction_bottom_at": "zone-boundary point k = (0, 0.5, 1)", "valence_spin_splitting_meV": 0, "valence_spin_splitting_coefficient_α_eV_Å": 0, "conduction_spin_splitting_meV": 0, "conduction_spin_splitting_coefficient_α_eV_Å": 0}, "ground_state": {"method": "r²SCAN+rVV10", "program": "dft", "energy_above_hull_meV_per_atom": 34, "magnetic_order": "none"}, "notes_on_the_results": {"notes": ["Without the coupling, neither edge is a threefold level that lies clear of the other bands, so no split-off energy is given.", "The remaining notes are on the crystal's structure and ground state.", "The crystal's relaxation began in space group C2/m with 12 atoms in the primitive cell, and ended within 0.03 Å of the higher symmetry of space group R-3m.", "At its size, the gap in r²SCAN+rVV10 is typically 20 to 40% too narrow, by our tests, and can be under half the real one."]}, "run_times": {"this_property": ["r²SCAN single point, 2 runs (12 atoms): 9 s (48 k-points) and 18 s (168 k-points) on 4 vCPUs (AMD EPYC).", "r²SCAN single point with band energies, 2 runs (12 atoms, 105 k-points): 10 s (bands at 61 k-points) and 18 s (bands at 152 k-points) on 16 vCPUs (AMD EPYC).", "r²SCAN single point with band energies (12 atoms, 105 k-points, bands at 30 k-points): 15 s on 4 vCPUs (AMD EPYC).", "r²SCAN+SOC single point with band energies (12 atoms, 4×4×4 k-mesh, with a search for the band edges over many further k-points): 14 s on 16 vCPUs (AMD EPYC).", "Together these used 14 vCPU-minutes."]}}